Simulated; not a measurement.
{"formula": "Cs2MnGeCl6", "space_group": "Fm-3m", "property": "altermagnetism and spin splitting", "method": {"name": "r²SCAN+U+rVV10 (U = 1.7 eV on Mn)", "program": "dft", "known_error": "Its classing of a given order agreed with a second analysis for all 137 antiferromagnets in our tests, so it is as sure as the calculated order and structure."}, "notes": ["In the calculated order, spins are opposed in half of the Mn–Mn pairs at 7.31 Å and in all at 10.34 Å. The real crystal's pattern can be another.", "The remaining notes are on the crystal's structure and ground state.", "In our tests on five chlorides and bromides, the gap in r²SCAN with a U was up to 1.5 eV too narrow.", "r²SCAN+U+rVV10 can choose the wrong magnetic order, or give one to a crystal that really has none."], "values": {"is_altermagnet": false, "largest_spin_moment_within_a_sphere_μB": 4.46}, "structure": {"cell": {"a": 10.339}, "sites": [["Cs", "8c", 0.25, 0.25, 0.25], ["Mn", "4a", 0, 0, 0], ["Ge", "4b", 0.5, 0.5, 0.5], ["Cl", "24e", 0.2446, 0, 0]], "relaxed_in": "r²SCAN+U+rVV10 (U = 1.7 eV on Mn)", "starting_structure": "a calculated one from the Open Quantum Materials Database"}, "ground_state": {"method": "r²SCAN+U+rVV10", "program": "dft", "energy_above_hull_meV_per_atom": 21, "magnetic_order": "antiferromagnetic"}, "notes_on_the_results": {"notes": ["It isn't an altermagnet, since a translation takes one spin's atoms to the other's, which makes the two spins' bands the same at every k-point. None of the orders that were searched is one."]}}